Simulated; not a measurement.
{"formula": "Sc2PtAuGa4", "space_group": "Amm2", "property": "Mössbauer parameters", "of": {"nucleus": "197Au"}, "method": {"name": "r²SCAN", "program": "dft", "known_error": "Those of linear gold(I) were 11 to 38% too small, and those of square-planar gold(III) up to 1.9 mm/s off, most of all where the measured one is near zero."}, "notes": ["Spin–orbit coupling is left out, which can move the gradients at and beside Pt and Au. In our tests it moved some heavy elements' by next to nothing, and Bi's in Bi₂Se₃ by over half.", "The line was fitted to shifts from −1.47 to +2.45 mm/s, so one outside that range may be further off."], "values": {"sites": {"Au": {"isomer_shift_mm_per_s": null, "quadrupole_splitting_mm_per_s": 1.27, "Vzz_1e21_V_per_m2": 11.7, "asymmetry": 0.37, "Vzz_axis": "along a"}}}, "structure": {"cell": {"a": 6.521, "b": 4.271, "c": 9.849}, "sites": [["Sc", "2a", 0, 0, 0], ["Sc", "2b", 0.5, 0, 0.1684], ["Pt", "2a", 0, 0, 0.2868], ["Au", "2b", 0.5, 0, 0.8795], ["Ga", "4c", 0.1979, 0, 0.7077], ["Ga", "4c", 0.2944, 0, 0.4581]], "relaxed_in": "r²SCAN", "starting_structure": "a calculated one from the Open Quantum Materials Database"}, "ground_state": {"method": "r²SCAN", "program": "dft", "energy_above_hull_meV_per_atom": 0, "magnetic_order": "none"}, "notes_on_the_results": {"notes": ["The parameters are for atoms at rest. Velocities are for the γ ray of 77.3 keV. The splitting has the sign of eQVzz, for the ground level's tabulated quadrupole moment Q of +547 mb (Stone, IAEA, INDC(NDS)-0833, 2021).", "At Au the isomer shift comes out as +4.21 mm/s.", "By Löwdin's projections in the DFT code, Au's d orbitals hold 9.49 electrons, and dxy + dx²−y² − (dxz + dyz)/2 − dz² is +0.01, with z along the axis of Vzz. These counts move charge from anions to cations, so they compare only between sites with like neighbours, and to about 0.03 electron. A positive imbalance makes Vzz more positive, but uneven p orbitals, which aren't counted, often outweigh it.", "The isomer shift is against a source in Pt, from the density at the nucleus by a straight line that is fitted to the measured shifts of 12 sites. It misses those by nearly a fifth of their range, so the shift isn't given as a value."]}, "run_times": {"this_property": ["r²SCAN single point with electric field gradients (8 atoms, 3,000 k-points): 5.8 min on 4 vCPUs (Intel Xeon).", "r²SCAN single point with electric field gradients on a coarser k-mesh as a check (8 atoms, 1,350 k-points): 37 s on 4 vCPUs (Intel Xeon).", "r²SCAN single point (8 atoms, 600 k-points): 50 s on 4 vCPUs (AMD EPYC).", "Together these used 29 vCPU-minutes."]}}